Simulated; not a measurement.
{"formula": "Li6WN4", "space_group": "P4_2/nmc", "property": "large polarons", "method": {"name": "r²SCAN, by Fröhlich's model and Feynman's solution of it, from the band masses, the Born charges and the vibrations at Γ", "program": "dft", "known_error": "In our tests on six simple semiconductors and halides, the electrons' coupling lay within 20% of the value that follows from measurements in five (listed by Devreese, arXiv:cond-mat/0004497) and was half of it in CuCl (whose measured phonon we took from memory), and holes, edges of d or f bands and compounds of Pb, Bi or Po weren't tested."}, "notes": ["Spin–orbit coupling is left out. Where an edge is made of the levels of W, other than s levels, it can change that carrier's mass severalfold, and the other values change with the mass.", "Masses are in electron masses, at the polar phonons' energy from each band edge, and α is the Fröhlich coupling. The model leaves out short-range forces, which can trap a carrier whatever its α.", "Here k is in the reciprocal vectors of the cell that is given.", "The remaining notes are on the crystal's structure and ground state.", "The gap in r²SCAN is typically 20 to 30% too narrow, by our tests."], "values": {"electron_frohlich_coupling": 2.0, "electron_polaron_binding_meV": 170, "electron_polaron_mass_m_e": 2.8, "hole_frohlich_coupling": 2.06, "hole_polaron_binding_meV": 174, "hole_polaron_mass_m_e": 3.0, "mean_longitudinal_polar_phonon_meV": 83}, "structure": {"origin_choice": 2, "cell": {"a": 6.645, "c": 4.889}, "sites": [["Li", "4d", 0.25, 0.25, 0.1701], ["Li", "8f", 0.537, 0.463, 0.25], ["W", "2a", 0.75, 0.25, 0.75], ["N", "8g", 0.25, 0.5087, 0.4499]], "relaxed_in": "r²SCAN", "starting_structure": "a calculated one from the Materials Project"}, "ground_state": {"method": "r²SCAN", "program": "dft", "energy_above_hull_meV_per_atom": 0, "magnetic_order": "none"}, "notes_on_the_results": {"notes": ["ε∞ is 4.46 and ε₀ is 9.15, and 1/ε∞ − 1/ε₀, as a mean over directions, is 0.114. The longitudinal polar modes that screen most lie between 48 and 110 meV.", "Electrons, at a point near k = (0, 0, 0.3): the conductivity mass is 1.9, and α uses ⟨√m⟩² = 1.8. Summed over the polar modes, α is 2.00, and with a mean phonon of 83 meV the length √(ħ/2mω) is 5.1 Å. That is only a few atomic spacings, so the model's values are rough, and the carrier may well trap itself and hop. The polaron is bound by 170 meV, and its mass is 2.8.", "Holes, at Γ: the conductivity mass is 1.8, and α uses ⟨√m⟩² = 1.9. Summed over the polar modes, α is 2.06, and with a mean phonon of 82 meV the length √(ħ/2mω) is 4.9 Å. That is only a few atomic spacings, so the model's values are rough, and the carrier may well trap itself and hop. The polaron is bound by 174 meV, and its mass is 3.0. With the band's anisotropy, the coupling adds to the polaron's mass, to first order, as α = 2.60 would in a round band. By direction and band, the masses run from about 1.0 to 8.8 or more, so one mass stands for them only roughly. The band is no ellipsoid, and by a rough estimate its warping could change the polaron's mass by a tenth to a fifth.", "Each band within 0.12 eV of an edge is calculated out to 0.4 Å⁻¹ from it, and interpolated smoothly between the calculated directions. The conductivity mass is from the carriers' mean squared speed in those bands, by Boltzmann's weights. Their kT is set to two fifths of the phonons' energy, so that a parabolic band's current would be carried at that energy.", "For the coupling and the range of masses, a band is taken as a parabola in each direction, which understates α and the polaron's mass where it flattens further out. Where it doesn't reach the phonons' energy, the parabola is fitted where it comes nearest to that, and is rough. In the coupling, a split-off band counts by its Boltzmann factor at 300 K, or is left out if it's over 0.04 eV away and flat in some direction. A polaron's mass is the conductivity mass times the factor that Feynman's whole solution gives for the ellipsoid that best fits its band."]}, "run_times": {"this_property": ["r²SCAN DFPT Γ-point phonons, permittivity and Born charges with their ground state (22 atoms, 48 k-points, further k-points of its own for the field's response): 30 s on 16 vCPUs (AMD EPYC).", "r²SCAN single point with band energies, 2 runs (22 atoms, 48 k-points, bands at 49 k-points): 7 to 9 s each on 16 vCPUs (AMD EPYC).", "r²SCAN single point with band energies, 2 runs (22 atoms, 48 k-points): 7 s (bands at 3 k-points) and 10 s (bands at 7 k-points) on 4 vCPUs (AMD EPYC).", "Together these used 13 vCPU-minutes."]}}